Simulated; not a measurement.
{"formula": "Ca2Pt6ZnB", "space_group": "R-3m", "property": "optical response and colour of a metal", "method": {"name": "r²SCAN", "program": "dft", "known_error": "In our tests on 21 metals, its reflectance near 633 nm missed the measured one by 4 percentage points in the median, but by 19 to 28 in copper, TiN and AuAl₂, and in an earlier test by 38 in VN."}, "notes": ["The spectrum is that of independent particles, without local fields or spin–orbit coupling. The free electrons' damping isn't calculated, but taken as 0.1 eV. The transitions between bands are smeared by 0.1 eV, and their lifetimes, which would smooth peaks and dips, are left out.", "A reflectance is a flat surface's at normal incidence, and the colour is that of its mirror reflection in daylight. They and ε are means over polarisations. The film is free-standing and has that mean ε, and the sunlight is AM1.5G. The sphere is far smaller than the wavelength, and a value for a range is a mean over photon energy. The dip is the lowest clear local minimum from 390 to 750 nm, and its place is only rough.", "The lowest plasmon is taken as the first energy at which ε₁ rises through zero with an ε₂ under 2, or under 5 if that zero is sharp."], "values": {"unscreened_plasma_energy_of_free_electrons_eV": 3.98, "least_unscreened_plasma_energy_over_polarisations_eV": 3.37, "polarisation_of_plasmon_and_onset": "across c", "lowest_plasmon_eV": null, "interband_onset_eV": null, "reflectance_percent": {"450 nm": 54, "550 nm": 52, "633 nm": 56, "650 nm": 56}, "permittivity_at_633_nm": {"ε1": 0.74, "ε2": 20}, "dip_in_reflectance": {"wavelength_nm": 530, "reflectance_percent": 51}, "interband_ε2": {"0.5 eV": 23, "0.75 eV": 23, "1 eV": 19, "1.25 eV": 24, "1.5 eV": 29, "2 eV": 20, "3 eV": 13, "5 eV": 5.5}, "colour_CIELAB": {"L*": 78, "a*": 3, "b*": -1, "C*": 3}, "sunlight_absorbed_by_an_opaque_piece_percent": 45, "daylight_through_a_10_nm_film_percent": 23, "width_of_hyperbolic_range_eV": 0.0, "absorption_of_a_small_sphere_in_water_um2_per_um3": {"400 to 700 nm": 15, "700 to 1350 nm": 4.6}, "mean_interband_ε2_from_800_to_2500_nm": 23}, "structure": {"cell": {"a": 5.551, "c": 19.884}, "sites": [["Ca", "6c", 0, 0, 0.2923], ["Pt", "18h", 0.1613, 0.8387, 0.102], ["Zn", "3a", 0, 0, 0], ["B", "3b", 0, 0, 0.5]], "relaxed_in": "r²SCAN", "starting_structure": "a calculated one from the Alexandria database"}, "ground_state": {"method": "r²SCAN", "program": "dft", "energy_above_hull_meV_per_atom": 87, "magnetic_order": "none"}, "notes_on_the_results": {"notes": ["The free electrons' plasma energy is 3.98 eV (4.3 across c and 3.4 along c). The plasmon is given for light polarised across c, where the crystal conducts best. That polarisation's ε₁ first rises through zero at 0.88 eV, but with an ε₂ of 22 that is too damped to count as a plasmon. That polarisation has no plasmon up to 24 eV.", "Up to 8 eV, the mean ε₂ of the transitions between bands has a local peak of 30 at 1.5 eV. For light polarised across c, the ε₂ of the transitions between bands is already over 1 at 0.3 eV, the lowest energy that is looked at, so no onset is given.", "At 633 nm, by axis, ε is −4.8 + 20i across c and 12 + 21i along c. Depending on the polarisation, it reflects 59% across c and 50% along c, a contrast of 9 points.", "The absorption of a small sphere of it in water has no strong, clear peak between 0.5 and 5 eV, but rises to 71 μm² per μm³ by 5 eV. The sphere's plasmon needs ε₁ near −3.5 and a small ε₂.", "From 1.57 eV to 2.57 eV, ε₁ is negative for one polarisation and positive for another, and that is the widest of several such stretches. But to count as hyperbolic it has to be larger in size than ε₂ in both, and no such range is 0.05 eV wide. Within that stretch it comes nearest at 2.00 eV, where ε is −4.6 + 19i across c and 12 + 23i along c."]}, "run_times": {"this_property": ["r²SCAN single point with independent-particle optics (10 atoms, 432 k-points, 166 bands, k·p interpolation between the k-points): 89 s on 4 vCPUs (Intel Xeon)."]}}